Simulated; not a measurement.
{"property": "formation energy and charge levels of a defect in a 2D semiconductor or insulator", "host": "monolayer WSe₂ (2H)", "formula": "WSe2", "defect": "the atoms of SiH on a site of Se", "symbol": "SiH_Se", "series": ["Groups on a site of Se, in monolayer WSe₂, with what is put in changing", "Monolayers with SiH on the site of an anion, with the host changing"], "method": "Plane-wave PAW DFT in our DFT code, on a free-standing monolayer that repeats only in its plane, with no symmetry and no vibrations. r²SCAN+rVV10 made 72 rough relaxations in a cell of 48 sites at one k-point, from different sites, remade bonds, random moves and net spins, and from the lowest neutral shapes among 120 relaxations in a learned potential. The search had no starts from the learned potential PET-MAD. In 3,051 other cases its starts gave a neutral form over 0.1 eV (4% of a typical gap) below the other first starts' in 1.0%, and such a form of another defect in 2.4%. That test covered only neutral states. r²SCAN+rVV10 relaxed the lowest few at each charge in the main cell of 108 sites at Γ, and HSE06, which has no dispersion here, relaxed the lowest few of those, and each charge's shape at the next. r²SCAN+rVV10 also tried HSE06's lowest. rev-vdW-DF2 relaxed only r²SCAN+rVV10's lowest, or failing that HSE06's. Each of these three functionals has its own lattice, which is held. Forces were brought under 0.025 eV/Å. The charges from −2 to +2 were tried. The screened hybrid is a single point on HSE06's structure. It is r²SCAN with a share of exact exchange that follows the sheet's calculated screening, from 6% at short range to 100% at long range. Spin–orbit coupling is only in the values that name it, which are single points with any moment along the normal. Each listed charge's lowest state in the main cell was tested by our DFT code's search for lower electronic states. A charged cell is corrected to a lone defect by our own form of the dielectric-slab correction (after Komsa and others, Phys. Rev. X 4, 031044), with r²SCAN+rVV10's static polarisabilities and the far atoms' potentials.", "lab_check_and_known_error": "This kind missed its lab check for levels, sites and ionisation energies, and passed it for the type of doping. The levels were measured by tunnelling in Mo and W dichalcogenides on substrates, while these sheets are free, and are themselves uncertain by 0.1 to 0.35 eV. With spin–orbit shifts added, HSE06's one-electron levels missed 21 measured depths by 0.30 eV on average (14% of the gap, against a mark of 10%), mostly by being shallower, and ordered 87% of clearly different pairs rightly. Its charge transition levels missed 12 by 0.29 eV (15%), the screened hybrid's by 0.27 (14%), and both ordered only 55% rightly. HSE06 had the measured type of doping in 24 of 26 cases, and the site, shape or spin in 10 of 14, some of them measured on thicker crystals, and two hosts' ionisation energies missed by 3% on average. Before doubtful measurements were set aside those were 25 of 29, 10 of 15 and, for three hosts, 6%. No formation energy was checked against a measurement. In r²SCAN+rVV10, and mostly in Mo and W dichalcogenides, a cell about twice as large moved formation energies and levels by 0.02 eV on average (under 1% of the mean energy or gap), though a shallow carrier's can move by 0.2. In that functional VASP repeated 49 formation energies to 0.02 eV on average (0.7% of their mean size), and 99 levels to under 0.01 eV (0.3% of the gap). In 59 cases from across this kind, a search with three times the starts found an HSE06 state that was over 0.1 eV lower (4% of a typical gap) at 10 of 195 charges, by up to 0.85 eV, though at none in a Mo or W dichalcogenide.", "definitions": "A defect counts as named while its guests stay near their sites and no other atom leaves its own by most of a bond. Other defects of the same atoms, such as swaps, weren't searched in full. Charge transition levels are thermodynamic, between the lowest shapes and spins found at each charge, and include the weakly screened energy of charging a sheet in vacuum. Of the band gaps, only the screened hybrid's and G₀W₀'s have that energy too, so a level just beyond another method's edge (a negative depth) can be inside a free sheet's gap. The screened hybrid's depths can be a few tenths of an eV too large, as its gap is mostly wider than G₀W₀'s and lacks spin–orbit coupling. A substrate or a dielectric would narrow the gap, and make donors and acceptors shallower. A carrier spreads over the cell if its mean weight on the outer half of the atoms is over 60% of that on all. A charge that is only such a carrier isn't counted, and a method that doesn't hold a charge has no value for its levels. A defect that is positive at mid-gap acts as a donor, and one that is negative as an acceptor, while a neutral one may still be a deep trap. There two charges are given where a level lies within 0.1 eV, and a neutral defect's spread carrier counts as given up. The screening length is 2π times the in-plane polarisability. One-electron levels are Kohn–Sham eigenvalues above that method's valence band, aligned by the far atoms with no charge correction. They're among the ten bands on either side of the last filled one, less those that spread over the cell. Without spin or spin–orbit coupling each holds two electrons. HSE06's solid reservoirs have r²SCAN+rVV10's cells, which are scaled to its own minimum unless they hold layers, chains or molecules. In a limit that is rich in one of the host's elements, the monolayer sets the other's, and no further compound is considered. A method in which the monolayer is unstable against its elements has no such limits. Heights count from the bent sheet, and nearest atoms are in Å from the defect's middle, with z along the normal. Moments are Hirshfeld's. A small v is a vacancy.", "notes": ["At the charge +2, r²SCAN+rVV10 didn't hold a further hole at the defect.", "In r²SCAN+rVV10 the level to the charge -2 lies well inside the conduction band, and isn't listed.", "In the screened hybrid the charge +1 is stable over less than 0.15 eV, which is within the method's error."], "host_values": {"lattice_constants_Å": {"HSE06": [3.287], "r²SCAN+rVV10": [3.299], "rev-vdW-DF2": [3.304]}, "bonds_in_HSE06_Å": {"W–Se": [2.52]}, "band_gap_eV": {"HSE06": 2.08, "screened hybrid": 2.58, "r²SCAN+rVV10": 1.7, "rev-vdW-DF2": 1.6, "r²SCAN+rVV10 with spin–orbit coupling": 1.41, "G₀W₀ from r²SCAN, on HSE06's structure": 2.35}, "valence_band_from_the_vacuum_eV": {"HSE06": -5.47, "screened hybrid": -5.77, "r²SCAN+rVV10": -5.34, "rev-vdW-DF2": -5.31, "r²SCAN+rVV10 with spin–orbit coupling": -5.09}, "static_screening_length_in_r²SCAN+rVV10_Å": 44.1, "formation_energy_eV_per_formula_unit": {"HSE06": -1.94, "r²SCAN+rVV10": -1.62, "rev-vdW-DF2": -1.48}}, "formation_energy_when_neutral_eV": {"from diamond-structure Si, H₂ gas and solid Se (P3_121)": {"HSE06": 2.22, "r²SCAN+rVV10": 2.14, "rev-vdW-DF2": 2.0}, "on the two limits": "They are lower bounds, since a guest's own compounds with the host's elements may form first, which can raise them by several eV.", "W-rich, with Si from diamond-structure Si and H from H₂ gas": {"HSE06": 1.25, "r²SCAN+rVV10": 1.33, "rev-vdW-DF2": 1.26}, "Se-rich, with Si from diamond-structure Si and H from H₂ gas": {"HSE06": 2.22, "r²SCAN+rVV10": 2.14, "rev-vdW-DF2": 2.0}}, "charge_with_the_Fermi_level_at_mid_gap": {"HSE06": "-1", "screened hybrid": "-1", "r²SCAN+rVV10": "-1", "rev-vdW-DF2": "-1"}, "charges_stable_within_the_gap": {"HSE06": [0, -1], "screened hybrid": [1, 0, -1]}, "charge_transition_levels": [{"transition": "(+1/0)", "caution": "Some of these results are doubtful; see the notes after them.", "from_the_vacuum_eV": {"HSE06": -5.68, "screened hybrid": -5.68, "r²SCAN+rVV10": -5.59, "rev-vdW-DF2": -5.56}, "above_the_valence_band_eV": {"HSE06": -0.2, "screened hybrid": 0.09, "r²SCAN+rVV10": -0.24, "rev-vdW-DF2": -0.24}, "below_the_conduction_band_eV": {"HSE06": 2.28, "screened hybrid": 2.49, "r²SCAN+rVV10": 1.95, "rev-vdW-DF2": 1.84}, "notes_on_the_results": {"caution": ["The defect overlaps its images, so this value depends on the cell's size. In r²SCAN+rVV10 it moves by -0.18 eV from Γ to the zone's boundary."]}}, {"transition": "(0/-1)", "caution": "Some of these results are doubtful; see the notes after them.", "from_the_vacuum_eV": {"HSE06": -4.84, "screened hybrid": -4.84, "r²SCAN+rVV10": -4.81, "rev-vdW-DF2": -4.8, "r²SCAN+rVV10 with spin–orbit coupling": -4.67}, "above_the_valence_band_eV": {"HSE06": 0.63, "screened hybrid": 0.93, "r²SCAN+rVV10": 0.54, "rev-vdW-DF2": 0.51, "r²SCAN+rVV10 with spin–orbit coupling": 0.42}, "below_the_conduction_band_eV": {"HSE06": 1.44, "screened hybrid": 1.65, "r²SCAN+rVV10": 1.17, "rev-vdW-DF2": 1.09, "r²SCAN+rVV10 with spin–orbit coupling": 0.99}, "notes_on_the_results": {"caution": ["In r²SCAN+rVV10 with spin–orbit coupling a carrier spreads over the cell, unlike in HSE06."]}}], "agreement_of_the_methods": "HSE06, r²SCAN+rVV10 and rev-vdW-DF2 agree on the sign of the formation energy from the elements, and span 0.22 eV, or 10% of the largest. HSE06, screened hybrid, r²SCAN+rVV10 and rev-vdW-DF2 agree on its charge at mid-gap. From the vacuum, the 4 functionals' (+1/0) levels span 0.12 eV, or 6% of HSE06's gap. From the vacuum, the 4 functionals' (0/-1) levels span 0.04 eV, or 2% of HSE06's gap.", "states": [{"charge": 1, "method": "HSE06", "net_spin_μB": 0, "structure": "One Si lies 0.10 Å inwards and 0.07 Å sideways from a site of Se, with 1 H at 1.49 Å and 3 W at 2.43 and 2.51 (×2) Å. One H lies 1.39 Å outwards from a site of Se, with 1 Si at 1.49 Å.", "Bader_charges_e": ["Si +0.76", "H -0.65"], "one_electron_levels_in_the_gap_eV": {"HSE06": ["0.32: empty, 62% on W, 29% on Se, 8% on Si"]}, "charge_correction_eV": 0.71, "nearest_atoms": ["Si 0.00 -0.03 1.53", "H 0.00 0.03 3.01", "W -0.01 -1.88 -0.04", "W 1.59 1.07 -0.07", "W -1.60 1.07 -0.07", "Se 1.63 -2.81 1.65", "Se 3.22 0.05 1.60", "Se -3.23 0.05 1.60", "Se -1.64 -2.81 1.65", "Se 0.00 0.03 -1.71", "Se -1.62 2.88 1.65", "Se 1.61 2.88 1.65"]}, {"charge": 0, "method": "HSE06", "net_spin_μB": 1, "structure": "One Si lies 0.12 Å inwards and 0.05 Å sideways from a site of Se, with 1 H at 1.49 Å and 3 W at 2.44, 2.48 and 2.51 Å. One H lies 1.37 Å outwards from a site of Se, with 1 Si at 1.49 Å.", "largest_moments_μB": ["W 0.26", "W 0.17", "Si 0.10", "W 0.10", "W 0.06"], "Bader_charges_e": ["Si +0.77", "H -0.66"], "one_electron_levels_in_the_gap_eV": {"HSE06": ["0.51: down, empty, 60% on W, 28% on Se, 11% on Si"], "r²SCAN+rVV10 with spin–orbit coupling": []}, "nearest_atoms": ["Si 0.01 -0.02 1.51", "H -0.01 0.02 2.99", "W -0.03 -1.90 -0.05", "W 1.62 1.03 -0.06", "W -1.64 1.02 -0.07", "Se -0.01 0.02 -1.70", "Se 1.62 -2.81 1.64", "Se 3.23 0.04 1.62", "Se -3.25 0.03 1.62", "Se -1.65 -2.81 1.65", "Se -1.63 2.86 1.64", "Se 1.61 2.87 1.65"]}, {"charge": -1, "method": "HSE06", "net_spin_μB": 0, "structure": "One Si lies 0.15 Å inwards from a site of Se, with 1 H at 1.49 Å and 3 W at 2.46 Å. One H lies 1.34 Å outwards from a site of Se, with 1 Si at 1.49 Å.", "Bader_charges_e": ["Si +0.82", "H -0.68"], "one_electron_levels_in_the_gap_eV": {"HSE06": [], "r²SCAN+rVV10 with spin–orbit coupling": []}, "charge_correction_eV": 0.75, "nearest_atoms": ["Si 0.00 0.00 1.47", "H 0.00 0.00 2.96", "W 0.00 -1.93 -0.06", "W -1.67 0.96 -0.06", "W 1.67 0.96 -0.06", "Se 0.00 0.00 -1.69", "Se -1.63 2.82 1.63", "Se 1.63 -2.82 1.63", "Se 3.26 0.00 1.63", "Se 1.63 2.82 1.63", "Se -3.26 0.00 1.63", "Se -1.63 -2.82 1.63"]}], "lowest_neutral_shapes_of_the_search": [{"method": "r²SCAN+rVV10, roughly, in the small cell", "above_the_lowest_eV": 0.0, "net_spin_μB": 1, "structure": "One Si lies 0.11 Å inwards from a site of Se, with 1 H at 1.49 Å and 3 W at 2.45 and 2.50 (×2) Å. One H lies 1.38 Å outwards from a site of Se, with 1 Si at 1.49 Å."}, {"method": "r²SCAN+rVV10, roughly, in the small cell", "above_the_lowest_eV": 1.05, "net_spin_μB": 1, "structure": "One Si lies 0.10 Å inwards and 0.29 Å sideways from a site of Se, with 1 H at 1.58 Å and 3 W at 2.43 (×2) and 2.64 Å. One H lies 0.13 Å outwards and 1.27 Å sideways from a site of Se, with 1 Si at 1.58 Å and 1 W at 1.82 Å."}, {"method": "r²SCAN+rVV10, roughly, in the small cell", "above_the_lowest_eV": 1.11, "net_spin_μB": 1, "structure": "One Si lies 0.12 Å inwards and 0.05 Å sideways from a site of Se, with 3 W at 2.45 and 2.50 (×2) Å. One H lies 0.06 Å from the sheet's middle plane, in a hollow, with 3 W at 1.91 (×2) and 1.95 Å."}], "run_times": ["r²SCAN+rVV10 single point in our DFT code (48 atoms): 18 s on 4 vCPUs (AMD EPYC).", "r²SCAN+rVV10 rough relaxations of the search, up to eight in turn, in our DFT code, 16 runs (49 atoms): 97 to 3,133 s each on 4 vCPUs (AMD EPYC 9755).", "relaxations with a learned potential, and not DFT (49 atoms): 7 s on one shared H100.", "r²SCAN+rVV10 single point in our DFT code, 5 runs (108 to 109 atoms): 47 to 235 s each on 16 vCPUs (AMD EPYC, AMD EPYC 9755).", "r²SCAN+rVV10 relaxation in our DFT code, 12 runs (109 atoms): 140 to 430 s each on 16 vCPUs (AMD EPYC 9755, Intel Xeon Platinum 8488C).", "HSE06 single point in our DFT code (108 atoms): 17 s on one H200.", "HSE06 relaxation in our DFT code, 4 runs (109 atoms): 18 to 36 s each on one H100.", "HSE06 search for a lower electronic state in our DFT code, 3 runs (109 atoms): 73 to 110 s each on one H100.", "r²SCAN+rVV10 search for a lower electronic state in our DFT code, 3 runs (109 atoms): 680 to 1,117 s each on 16 vCPUs (AMD EPYC 9755).", "screened hybrid single point in our DFT code (108 atoms): 36 s on one H200.", "screened hybrid single point with a search for a lower electronic state in our DFT code, 3 runs (109 atoms): 62 to 162 s each on one H100.", "rev-vdW-DF2 single point in our DFT code (108 atoms): 42 s on 16 vCPUs (AMD EPYC).", "rev-vdW-DF2 relaxation with a search for a lower electronic state in our DFT code, 3 runs (109 atoms): 140 to 416 s each on 16 vCPUs (AMD EPYC 9755, Intel Xeon 6975P-C).", "r²SCAN+rVV10 spin–orbit single point in our DFT code (108 atoms): 15 s on one H200.", "r²SCAN+rVV10 spin–orbit single point with a search for a lower electronic state in our DFT code, 3 runs (109 atoms): 24 to 54 s each on one H100."]}